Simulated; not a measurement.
{"formula": "Ti2Ni2Pd", "space_group": "P4/mbm", "property": "relaxed structure and formation energy", "method": {"name": "r²SCAN", "program": "dft", "known_error": "On alloys and other crystals with few anions or none in our tests, it missed measured formation enthalpies by 0.05 eV per atom and volumes by 1.5% on average. Its competing phases and elements may have used any of our builds. Put on one zero, their energies agreed within 0.13 meV per atom in nine of ten, but about one magnetic run in fifty ended in another state."}, "notes": ["A learned potential took the relaxation's first steps, and DFT finished it. No distortion of lower symmetry was looked for, except any that an order of spins or orbitals brings, so the crystal may be unstable against one.", "The hull is built from a list of measured and predicted phases of these elements, in the same method. Most of those were relaxed by a learned potential and then loosely by DFT, which in a few left the potential's cell as it was.", "In our tests the cohesive energies of 22 transition metals missed by 0.4 eV per atom on average, and a compound carries its elements' errors in proportion.", "The states at the Fermi level are averaged over about 0.1 eV.", "The formation energy is relative to ω-Ti (lower in r²SCAN than its usual form), ferromagnetic fcc Ni and fcc Pd (ferromagnetic in r²SCAN, unlike the real metal; the moments lower that metal by about 10 meV per Pd atom).", "Our list of phases has no other structure of this formula, so none was compared."], "values": {"formation_energy_eV_per_atom": -0.498, "energy_above_hull_meV_per_atom": 0, "cohesive_energy_eV_per_atom": 5.05, "band_gap_eV": 0.0, "states_at_fermi_level_per_eV_per_atom": 0.55, "unenhanced_sommerfeld_coefficient_mJ_per_K2_per_mol_of_atoms": 1.29, "density_g_per_cm3": 7.86, "volume_Å3_per_atom": 13.5, "magnetic_order": "none", "dimensions_of_bonding": 3, "is_polar": false, "nearest_neighbours_Å": {"Ti–Ni": 2.43, "Ni–Pd": 2.68}, "neighbours": {"Ti": "6 Ni (2 at 2.43 and 4 at 2.52 Å), 2 Ti at 2.91 Å and 4 Pd at 2.91 Å", "Ni": "6 Ti (2 at 2.43 and 4 at 2.52 Å), 3 Ni (1 at 2.45 and 2 at 2.91 Å) and 2 Pd at 2.68 Å", "Pd": "4 Ni at 2.68 Å, 2 Pd at 2.91 Å and 8 Ti at 2.91 Å"}, "lowest_mixture_of_other_formulas": [{"formula": "TiNi", "space_group": "Cmcm", "share_of_atoms": 0.4, "formation_energy_eV_per_atom": -0.4, "structure_is_from": "the Materials Project"}, {"formula": "Ti2Pd3", "space_group": "Cmcm", "share_of_atoms": 0.333, "formation_energy_eV_per_atom": -0.616, "structure_is_from": "the Materials Project"}, {"formula": "TiNi3", "space_group": "P6_3/mmc", "share_of_atoms": 0.267, "formation_energy_eV_per_atom": -0.465, "structure_is_from": "the Materials Project"}], "energy_above_that_mixture_meV_per_atom": -9}, "structure": {"cell": {"a": 6.811, "c": 2.911}, "sites": [["Ti", "4g", 0.1713, 0.6713, 0], ["Ni", "4h", 0.3728, 0.8728, 0.5], ["Pd", "2b", 0, 0, 0.5]], "relaxed_in": "r²SCAN", "before_relaxation": {"source": "a calculated one from the Alexandria database", "space_group": "P4/mbm", "cell": {"a": 6.851, "c": 2.956}, "sites": [["Ti", "4g", 0.1714, 0.6714, 0], ["Ni", "4h", 0.3726, 0.8726, 0.5], ["Pd", "2b", 0, 0, 0.5]]}}, "notes_on_the_results": {"notes": ["The relaxed crystal is itself among the listed phases, one from Alexandria.", "No lower state came from starting with parallel or opposed spins."]}, "run_times": {"relaxation_and_ground_state": ["The learned potential PET-OMat, first guess at the structure, which DFT may not use (10 atoms): 15 s on 4 vCPUs (Intel Xeon).", "r²SCAN single point, 9 runs (10 atoms): from 6 s (224 k-points, light settings) to 27 s (224 k-points, spin-polarised, light settings) on 4 vCPUs (AMD EPYC), summing to 2.1 min.", "r²SCAN single point, 3 runs (20 atoms, 150 k-points, spin-polarised, light settings): 13 to 17 s each on 16 vCPUs (AMD EPYC), summing to 44 s.", "r²SCAN relaxation (10 atoms, 288 k-points, 6 steps): 22 s on 4 vCPUs (AMD EPYC).", "r²SCAN single point with band energies (10 atoms, 350 k-points, bands at 178 k-points): 12 s on 16 vCPUs (AMD EPYC).", "Together these used 26 vCPU-minutes."]}}